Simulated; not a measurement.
{"material": "amorphous Lu₀.₇Al₀.₃O₁.₅ on GaN", "family": "amorphous insulators on GaN and silicon carbide", "design": {"channel": "GaN", "host": "Lu", "guest": "Al", "share": 0.3, "nitrogen": 0}, "what": "one cell of amorphous Lu₀.₇Al₀.₃O₁.₅", "formula": "Al12Lu28O60", "method": "Quenched from the melt with the learned potential PET-MAD, which also gave the vibrations, and relaxed with its cell in r²SCAN (our DFT code). The gap with vibrations is from one snapshot, so its difference from the gap at rest is noisy. A gap is at Γ. It passes over one filled level for every 20 anions, and up to as many empty ones that are spread over fewer than ten atoms. The optical permittivity is from r²SCAN in VASP.", "check_against_measurements": {"summary": "Barriers for holes were compared with 18 photoemission values from three groups, mostly of simple oxides on GaN. A change of insulator within one group's values was 0.63 eV off, against 1.03 eV for predicting no change, but among the metal oxides alone it was hardly better than predicting no change. Barriers for electrons failed the same check (1.6 eV off, no better than no change), and oxynitrides, the interface's own dipole and the other properties are unchecked.", "properties": {"barrier for holes": {"bar": "missed, with an error in a change of 0.63 eV, where 0.5 was allowed and predicting no change gives 1.03", "least_change_taken_as_resolved": "0.65 eV"}}, "failed": {"barrier for electrons": "an error in a change of 1.63 eV, against a bar of 0.50 and 1.60 for predicting no change"}}, "known_limit": "Against 12 measured cases on GaN and SiC, ten of this method's conduction edges were within about 0.8 eV, as often high as low. MgO's was about 3 eV too low, and that of an oxide of Al and Ti 1.5 eV too high. So a change in the barrier for electrons between insulators was no better than predicting none.", "caveats": ["By our own rule, a cell is partly crystallised if its cations' strongest Bragg peak is over half a perfect crystal's. Glassy ones have 0.15 to 0.4 of it, and some lie between.", "The hybrid's gaps of these glasses can miss those of real films by about 2 eV either way. Silica's is 9.9 eV against a measured 8.9 (Afanas'ev and Stesmans, 2000), and MgO's barriers on GaN are 2.3 eV for holes and 0.1 for electrons, against a measured 1.2 and 2.8 (Supardan and colleagues, 2019)."], "quench_ps": 14.4, "partly_crystallised": false, "density_g_cm3": 7.409, "optical_permittivity_zz": 3.339, "gap_ev": {"r2scan": 4.126, "hse06": 5.248, "dielectric_dependent_pbe0": 6.453, "dielectric_dependent_pbe0_with_vibrations": 6.15}, "cations": {"Al": {"anions_around": 4.167, "median_bond_angstrom": 1.772}, "Lu": {"anions_around": 6.0, "median_bond_angstrom": 2.232}}, "largest_force_left_ev_angstrom": 0.021, "structure_from_learned_potential": {"lattice_angstrom": [[11.104, 0.0, 0.0], [0.0, 11.104, 0.0], [0.0, 0.0, 11.104]], "sites_fractional": [["Al", 0.9509, 0.4892, 0.5115], ["Al", 0.0787, 0.8644, 0.2303], ["Al", 0.0217, 0.5238, 0.2325], ["Lu", 0.2056, 0.6787, 0.3877], ["Lu", 0.2683, 0.2245, 0.5712], ["O", 0.4667, 0.8518, 0.0777], ["O", 0.3773, 0.0772, 0.0667], ["Lu", 0.986, 0.2985, 0.054], ["O", 0.8098, 0.5637, 0.4752], ["O", 0.3884, 0.897, 0.831], ["O", 0.7983, 0.3731, 0.0065], ["O", 0.2722, 0.4766, 0.8653], ["O", 0.61, 0.9738, 0.4931], ["Al", 0.0066, 0.2552, 0.3662], ["O", 0.9053, 0.8414, 0.9785], ["O", 0.0835, 0.5068, 0.0838], ["O", 0.2868, 0.5517, 0.2583], ["O", 0.9898, 0.3049, 0.8564], ["Lu", 0.0602, 0.6918, 0.0202], ["O", 0.6678, 0.7393, 0.9399], ["Lu", 0.6046, 0.2809, 0.6399], ["O", 0.5366, 0.6939, 0.5492], ["Al", 0.2897, 0.6334, 0.8683], ["O", 0.1528, 0.7091, 0.8484], ["Lu", 0.1432, 0.1967, 0.8339], ["O", 0.6265, 0.1143, 0.7578], ["Lu", 0.9033, 0.2033, 0.6319], ["Lu", 0.5866, 0.7913, 0.3857], ["O", 0.6152, 0.6167, 0.303], ["O", 0.0964, 0.1447, 0.6442], ["O", 0.7651, 0.807, 0.4652], ["O", 0.18, 0.2633, 0.0202], ["O", 0.725, 0.5739, 0.7702], ["Lu", 0.2857, 0.9306, 0.9871], ["O", 0.1449, 0.0248, 0.8977], ["Lu", 0.4439, 0.6767, 0.1608], ["Lu", 0.0927, 0.699, 0.6597], ["Lu", 0.4165, 0.8195, 0.6605], ["O", 0.9794, 0.5369, 0.6581], ["O", 0.6571, 0.1321, 0.2796], ["Lu", 0.8793, 0.4593, 0.8164], ["O", 0.9522, 0.3344, 0.4943], ["O", 0.9102, 0.6136, 0.9281], ["O", 0.059, 0.5342, 0.3969], ["O", 0.0677, 0.7021, 0.2372], ["Lu", 0.2718, 0.4584, 0.0696], ["Lu", 0.234, 0.3807, 0.3417], ["Lu", 0.9931, 0.9391, 0.8276], ["O", 0.5512, 0.5461, 0.0634], ["O", 0.0383, 0.358, 0.2482], ["Lu", 0.0742, 0.9722, 0.5239], ["O", 0.865, 0.0707, 0.7801], ["O", 0.1357, 0.8669, 0.0881], ["Al", 0.3275, 0.2222, 0.0731], ["O", 0.3289, 0.3113, 0.2022], ["O", 0.6073, 0.844, 0.718], ["O", 0.152, 0.2062, 0.4069], ["O", 0.5825, 0.4468, 0.522], ["O", 0.8991, 0.1283, 0.0351], ["Lu", 0.7236, 0.6972, 0.627], ["Lu", 0.5711, 0.5745, 0.8757], ["Lu", 0.5426, 0.0242, 0.1656], ["O", 0.498, 0.4194, 0.7544], ["O", 0.7312, 0.2045, 0.5104], ["O", 0.9293, 0.905, 0.2673], ["O", 0.1001, 0.886, 0.6817], ["Al", 0.4808, 0.059, 0.4707], ["Lu", 0.7196, 0.4894, 0.1405], ["Lu", 0.7252, 0.9833, 0.662], ["Lu", 0.8266, 0.9671, 0.1005], ["O", 0.8496, 0.8028, 0.7433], ["O", 0.7126, 0.3887, 0.3067], ["O", 0.42, 0.653, 0.7788], ["O", 0.8834, 0.1713, 0.3205], ["O", 0.2705, 0.6774, 0.5756], ["O", 0.4553, 0.1945, 0.5367], ["O", 0.3065, 0.2481, 0.755], ["O", 0.8923, 0.0213, 0.5412], ["O", 0.413, 0.3219, 0.983], ["Lu", 0.7583, 0.184, 0.8975], ["Al", 0.6703, 0.5056, 0.4076], ["Al", 0.7393, 0.242, 0.3542], ["Lu", 0.4262, 0.5323, 0.599], ["O", 0.8724, 0.5765, 0.2169], ["O", 0.3068, 0.652, 0.0256], ["O", 0.3849, 0.777, 0.3327], ["O", 0.6801, 0.8946, 0.2391], ["O", 0.6669, 0.0312, 0.0069], ["O", 0.2978, 0.4072, 0.519], ["Al", 0.377, 0.3593, 0.8368], ["Al", 0.3283, 0.92, 0.3697], ["O", 0.354, 0.959, 0.5252], ["Al", 0.8167, 0.7334, 0.8871], ["Lu", 0.5653, 0.898, 0.9045], ["Lu", 0.7789, 0.0012, 0.3805], ["Lu", 0.8955, 0.7165, 0.3587], ["O", 0.4284, 0.0284, 0.3224], ["O", 0.7748, 0.3114, 0.738], ["O", 0.0378, 0.7646, 0.4814], ["O", 0.1748, 0.9105, 0.3478]]}, "structure_after_r2scan": {"lattice_angstrom": [[10.632, 0.096, -0.147], [0.096, 11.487, -0.582], [-0.147, -0.582, 11.379]], "sites_fractional": [["Al", 0.9586, 0.4813, 0.5128], ["Al", 0.0567, 0.8568, 0.2365], ["Al", 0.0596, 0.5178, 0.2357], ["Lu", 0.1959, 0.6767, 0.4072], ["Lu", 0.253, 0.2457, 0.567], ["O", 0.4453, 0.861, 0.0606], ["O", 0.3679, 0.0843, 0.0746], ["Lu", 0.0183, 0.3223, 0.0544], ["O", 0.8067, 0.5449, 0.4819], ["O", 0.3808, 0.911, 0.8362], ["O", 0.7423, 0.4242, 0.9548], ["O", 0.3015, 0.4851, 0.8824], ["O", 0.6003, 0.9713, 0.5013], ["Al", 0.0306, 0.258, 0.3478], ["O", 0.881, 0.8865, 0.9806], ["O", 0.102, 0.5001, 0.0797], ["O", 0.2413, 0.5332, 0.2715], ["O", 0.9824, 0.3181, 0.8655], ["Lu", 0.0913, 0.6804, 0.035], ["O", 0.6722, 0.7273, 0.943], ["Lu", 0.6047, 0.2905, 0.6167], ["O", 0.5299, 0.6879, 0.5681], ["Al", 0.3095, 0.6376, 0.8861], ["O", 0.1697, 0.7136, 0.8597], ["Lu", 0.1275, 0.1907, 0.8215], ["O", 0.6323, 0.1537, 0.7395], ["Lu", 0.9001, 0.2011, 0.5958], ["Lu", 0.5682, 0.7583, 0.4076], ["O", 0.6288, 0.5937, 0.3129], ["O", 0.0953, 0.1412, 0.6237], ["O", 0.7577, 0.7871, 0.466], ["O", 0.2009, 0.2712, 0.0045], ["O", 0.7252, 0.569, 0.7493], ["Lu", 0.2663, 0.9403, 0.9882], ["O", 0.1232, 0.0443, 0.9167], ["Lu", 0.4731, 0.7183, 0.1529], ["Lu", 0.0809, 0.7081, 0.6814], ["Lu", 0.401, 0.8178, 0.6725], ["O", 0.9947, 0.5343, 0.6583], ["O", 0.6858, 0.0919, 0.2597], ["Lu", 0.8904, 0.4779, 0.806], ["O", 0.9742, 0.3298, 0.484], ["O", 0.9267, 0.6318, 0.9334], ["O", 0.0422, 0.5441, 0.4021], ["O", 0.0558, 0.6999, 0.2437], ["Lu", 0.3169, 0.4693, 0.0758], ["Lu", 0.2752, 0.3659, 0.3337], ["Lu", 0.9756, 0.9497, 0.8354], ["O", 0.5331, 0.5507, 0.0723], ["O", 0.0744, 0.3562, 0.246], ["Lu", 0.0662, 0.9529, 0.5397], ["O", 0.8784, 0.0894, 0.7676], ["O", 0.1326, 0.8638, 0.1048], ["Al", 0.354, 0.2295, 0.0552], ["O", 0.3793, 0.3254, 0.1848], ["O", 0.6188, 0.8595, 0.7249], ["O", 0.1817, 0.2122, 0.3864], ["O", 0.5662, 0.4391, 0.5077], ["O", 0.8689, 0.1916, 0.034], ["Lu", 0.7287, 0.7011, 0.639], ["Lu", 0.5978, 0.5501, 0.8834], ["Lu", 0.5212, 0.0093, 0.1741], ["O", 0.5, 0.4141, 0.7457], ["O", 0.7309, 0.2075, 0.4817], ["O", 0.9021, 0.9061, 0.2538], ["O", 0.1043, 0.893, 0.7005], ["Al", 0.459, 0.0446, 0.4844], ["Lu", 0.7056, 0.472, 0.1452], ["Lu", 0.7123, 0.0013, 0.6635], ["Lu", 0.828, 0.036, 0.1105], ["O", 0.8773, 0.7812, 0.7581], ["O", 0.7047, 0.3615, 0.295], ["O", 0.4372, 0.6592, 0.7972], ["O", 0.9069, 0.1729, 0.2917], ["O", 0.2669, 0.6795, 0.5912], ["O", 0.4409, 0.1869, 0.5408], ["O", 0.2853, 0.2615, 0.7526], ["O", 0.875, 0.0114, 0.5323], ["O", 0.4424, 0.3108, 0.9642], ["Lu", 0.7735, 0.2352, 0.8691], ["Al", 0.6696, 0.4802, 0.4059], ["Al", 0.7524, 0.2211, 0.3318], ["Lu", 0.425, 0.5352, 0.6145], ["O", 0.8846, 0.5318, 0.2101], ["O", 0.3046, 0.6587, 0.0458], ["O", 0.3679, 0.7628, 0.327], ["O", 0.607, 0.8502, 0.2563], ["O", 0.6493, 0.0164, 0.0257], ["O", 0.2945, 0.4165, 0.5215], ["Al", 0.3851, 0.3562, 0.8325], ["Al", 0.3134, 0.9067, 0.3696], ["O", 0.3477, 0.936, 0.527], ["Al", 0.8299, 0.7507, 0.9079], ["Lu", 0.5661, 0.8829, 0.9118], ["Lu", 0.7582, 0.9597, 0.3764], ["Lu", 0.8863, 0.6752, 0.3628], ["O", 0.4064, 0.019, 0.3341], ["O", 0.7941, 0.326, 0.7054], ["O", 0.0273, 0.7597, 0.4974], ["O", 0.1517, 0.9033, 0.3621]]}, "run_times": ["r²SCAN and HSE06 on the channel's crystal in our DFT code (4 atoms): 11 s on 16 vCPUs (Intel Xeon).", "melt, quench and vibrations of the glass with PET-MAD, 6 runs (100 atoms): 756 to 827 s each on 4 vCPUs (Intel Xeon).", "r²SCAN relaxation of the glass in our DFT code, 6 runs (100 atoms): 204 to 992 s each on 16 vCPUs (AMD EPYC, Intel Xeon).", "levels of the glass in our DFT code, once with HSE06 and twice with dielectric-dependent PBE0, 6 runs (100 atoms): 397 to 577 s each on 16 vCPUs (AMD EPYC).", "melt and quench of the insulator on the channel with PET-MAD, 10 runs (287 atoms): 1,180 to 1,779 s each on 16 vCPUs (AMD EPYC).", "r²SCAN relaxation of the stack in our DFT code, 10 runs (377 atoms): 473 to 991 s each on 16 vCPUs (Intel Xeon)."]}